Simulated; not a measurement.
{"formula": "CaS3O10", "space_group": "P2_1/c", "property": "point defect", "of": {"defect": "C on O's site", "site": ["O", "4e", 0.1784, 0.6497, 0.3488]}, "method": {"name": "DD-RSH-CAM supercell at one k-point, with the atoms held where r²SCAN left them after a search in PBEsol, and corrected for its size", "program": "VASP 6.6.1, with our DFT code for the band gap and the permittivities, and pydefect 0.10.1 for the correction", "known_error": "Four deep acceptors' levels were 0.4 to 1.2 eV deeper than measured."}, "notes": ["The remaining notes are on the crystal's structure and ground state.", "The gap in r²SCAN is typically 20 to 30% too narrow, by our tests."], "caution": "Some of these results are doubtful; see the notes after them.", "structure": {"cell": {"a": 8.425, "b": 9.075, "c": 12.935, "beta": 128.83}, "sites": [["Ca", "4e", 0.2259, 0.2253, 0.0228], ["S", "4e", 0.0556, 0.0763, 0.2128], ["S", "4e", 0.2961, 0.612, 0.1388], ["S", "4e", 0.3533, 0.6645, 0.502], ["O", "4e", 0.0078, 0.5759, 0.6728], ["O", "4e", 0.0918, 0.6552, 0.0795], ["O", "4e", 0.1182, 0.1609, 0.1497], ["O", "4e", 0.1646, 0.1045, 0.3511], ["O", "4e", 0.1784, 0.6497, 0.3488], ["O", "4e", 0.3196, 0.5644, 0.5716], ["O", "4e", 0.328, 0.0423, 0.6338], ["O", "4e", 0.3299, 0.6721, 0.0273], ["O", "4e", 0.4526, 0.6863, 0.26], ["O", "4e", 0.4608, 0.1578, 0.9793]], "relaxed_in": "r²SCAN", "starting_structure": "a calculated one from the Materials Project"}, "values": {"host_band_gap_eV": 10.65, "stable_charges": null, "transition_levels": [{"charges": "+2/+1", "above_valence_band_eV": 3.69, "below_conduction_band_eV": 6.96}, {"charges": "+1/0", "above_valence_band_eV": 4.71, "below_conduction_band_eV": 5.94}, {"charges": "0/-1", "above_valence_band_eV": null, "below_conduction_band_eV": null}, {"charges": "-1/-2", "above_valence_band_eV": null, "below_conduction_band_eV": null}]}, "ground_state": {"method": "r²SCAN", "program": "our DFT code", "energy_above_hull_meV_per_atom": 0, "magnetic_order": "none"}, "notes_on_the_results": {"notes": ["Charges from +2 to −2 were calculated, in a supercell of 112 atoms whose images lie 12.4 Å apart. There, at one mean-value k-point, away from Γ, VASP relaxed 21 defect structures with PBEsol, and then, with r²SCAN, the best at each charge that the defect held. A relaxation stops, often at its first step in the second functional, once it is predicted to gain under 4 meV more in the first or 8 meV in the second, and that gain is counted. One that runs out of steps may have up to 50 meV left. The size correction (after Kumagai and Oba) uses a static permittivity of 5.3 to 6.1 by axis. Of three sites it is on the one that is lowest at a charge of −2, by 1.83 and 2.32 eV in PBEsol. Its other charges were started only there, and on another site its levels may differ. Of the ten sites that O has, only three were calculated.", "VASP then ran DD-RSH-CAM on five of the defect's structures and on the perfect cell, with the atoms held. Those are the states that were stable in r²SCAN or might become so, and the hybrid hasn't tested any other charge. The valence-band top is the perfect cell's highest level, moved by r²SCAN's step from its k-point to the true top, and the gap of 10.6 eV is DD-RSH-CAM's by our DFT code. DD-RSH-CAM's share of exact exchange falls from 100% at short range to 42% at long range, which is the inverse of the crystal's electronic permittivity, and is half way between at 0.3 Å.", "The study in r²SCAN has these doubts. At a charge of −1, but for the move of the conduction-band bottom to HSE06's, electrons are bound hardly more deeply than in the perfect crystal, if at all, and may lie on the host. So that charge isn't counted. Whether a charge more negative than 0 is stable isn't known, since that turns on an energy that this method can't give. The hybrid ran only on its structures, so a level beside a charge of −1 isn't settled here either.", "As the Fermi level rises through the gap, the defect's charge seems to go from +2 to +1, then 0, then −1, then −2. (+2/+1) lies 3.69 eV above the valence-band top and 6.96 eV below the conduction-band bottom. (+1/0) lies 4.71 eV above the valence-band top and 5.94 eV below the conduction-band bottom. (0/−1) isn't settled, and came out 5.31 eV above the valence-band top and 5.34 eV below the conduction-band bottom. (−1/−2) isn't settled, and came out 6.63 eV above the valence-band top and 4.02 eV below the conduction-band bottom.", "Counting from the valence-band top, the study from r²SCAN's energies, in HSE06's gap of 7.3 eV, has (+2/+1) at 0.84 eV; (+1/0) at 2.75 eV; (0/−1) at 3.05 eV; (−1/−2) at 4.50 eV. That puts (+2/+1) 6.44 eV, (+1/0) 4.53 eV, (0/−1) 4.23 eV and (−1/−2) 2.78 eV below HSE06's conduction-band bottom. Not all of that study's levels are settled.", "At a charge of −2, it has 2 O at 1.24 to 1.27 Å and 1 S at 1.88 Å, where O had 2 S at 1.57 to 1.73 Å (of which 1 S is now 3.10 Å away), and lies 1.7 Å off the site, and 2 O atoms have moved 1.8 Å off their sites. At a charge of −1, with one unpaired electron and 98% of the atoms' spin on one S and two O, it has 2 O at 1.17 Å, where O had 2 S at 1.57 to 1.73 Å (of which 2 S are now 3.26 to 3.31 Å away), and lies 2.3 Å off the site, and one O atom has moved 2.5 Å off its site. At a charge of 0, it has 2 O at 1.21 Å, where O had 2 S at 1.57 to 1.73 Å (of which 2 S are now 2.11 to 3.08 Å away), and lies 1.2 Å off the site, and one O atom has moved 1.9 Å towards the defect's site. At a charge of +1, with one unpaired electron and 83% of the atoms' spin on two O and one S, it has 2 O at 1.16 Å, where O had 2 S at 1.57 to 1.73 Å (of which 2 S are now 3.33 to 3.46 Å away), and lies 2.3 Å off the site, and one O atom has moved 2.5 Å off its site. At a charge of +2, it has 2 O at 1.18 to 1.41 Å, where O had 2 S at 1.57 to 1.73 Å (of which 2 S are now 1.88 to 3.32 Å away), and lies 1.2 Å off the site, and one O atom has moved 1.8 Å off its site.", "At a charge of +1, DD-RSH-CAM leaves a force of 4.5 eV/Å, net of any in the perfect cell, on an atom, so that state might gain up to some tenths of an eV by relaxing.", "At a charge of +2 at least one starting structure didn't settle, or rearranged the whole cell, and is left out.", "At a charge of −1 and +1 it has moved so far that it is really an interstitial beside a vacancy. Only the nearest neighbours are listed, so longer bonds may be left out.", "In the study in r²SCAN, the last hole at a charge of +2 is bound hardly more deeply, if at all, than one that traps itself in the perfect crystal, which gains 1.12 eV with its self-interaction avoided. So it may belong or pass to the host, and that charge may not be stable. In our tests on nine oxides of Zn, Cd or main-group metals, DD-RSH-CAM's gap was always wider than the measured one, by 0.7 eV on average. So this gap may be too wide, and levels may lie nearer one edge or both than is given."]}, "run_times": {"this_property": ["Our DFT code, r²SCAN DFPT permittivity and Born charges with their ground state (56 atoms, 12 k-points, further k-points of its own for the field's response): 32 s on 16 vCPUs (AMD EPYC).", "Our DFT code, RPA@r²SCAN dielectric matrix at one q-point with its ground state (56 atoms, 1 k-point, 3,214 empty bands, 100 eV screening cutoff): 2.7 min on 16 vCPUs (AMD EPYC).", "Our DFT code, DD-RSH-CAM single point (56 atoms, 8 k-points): 3.3 min on 32 vCPUs (AMD EPYC).", "Our DFT code, DD-RSH-CAM's screened stand-in single point with band energies (56 atoms, 8 k-points, bands at 1 k-point): 3.7 min on 32 vCPUs (AMD EPYC).", "Our DFT code, r²SCAN single point (56 atoms, 12 k-points): 20 s on 4 vCPUs (Intel Xeon 6975P-C).", "Our DFT code, HSE06 single point with band energies (56 atoms, 8 k-points, bands at 1 k-point): 3.1 min on 32 vCPUs (AMD EPYC).", "Our DFT code, r²SCAN single point with band energies (56 atoms, 36 k-points, bands at 4 k-points): 16 s on 16 vCPUs (AMD EPYC).", "Our DFT code, r²SCAN DFPT Γ-point phonons, permittivity and Born charges with their ground state (56 atoms, 12 k-points, further k-points of its own for the field's response): 3.6 min on 16 vCPUs (AMD EPYC).", "pydefect, finite-size charge corrections, 24 runs: 2 to 3 s each on 4 vCPUs, summing to 52 s.", "Its runs, timed or not, include those on the perfect crystal, and the semilocal search for the defect's structures."]}}